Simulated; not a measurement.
{"formula": "Sr2CrO5", "space_group": "C2/m", "property": "orbital make-up of the electronic states", "method": {"name": "r²SCAN, with Löwdin's projections of the states", "program": "our DFT code", "known_error": "In our tests on 61 crystals, our DFT code and VASP agreed within 0.05 eV on a centre and 1 point on a share nine times in ten, but another choice of orbitals often changes a share by 10 to 60% of itself, and typically moves a centre by 0.1 eV, or by 0.3 for an early metal's d and 0.7 for a metal's p."}, "notes": ["Our DFT code projects the states on free atoms' orbitals, made orthogonal by Löwdin's method, and our own script averages over energy, so counts and shares are approximate.", "A shell's centre is the mean energy of the middle 80% of its filled states, over all its element's atoms, and its marks are the means around their 10% and 90% points. Its count includes its share of the bonds, so a formally empty shell has one too.", "What a shell has below the lowest energy that is counted, as in the 2s bands of N, O and F, is left out, so its count can be short.", "Energies are from the valence-band top, and states are counted down to −12 eV. A shell may have gaps between its marks, so its centre is a mean and needn't be a level. Weight in a distant band can pull a mark far out, and the centre too.", "The shares of the highest filled and the lowest empty state are means over any states that are degenerate with them. Those within 0.3 eV can differ, since a flatter band nearby can outweigh that state.", "The rest of the states lies in shells that aren't named, such as most elements' outer s, or in no orbital, as between the atoms. Most metals' empty p shells aren't projected on, so their neighbours' counts and shares take in part of that weight.", "The empty d shell of Sr is projected on for the shares, and not for the counts.", "The d shell of Sr is wide enough to take in part of the neighbours' states, so its weight in the filled states can be too high."], "structure": {"cell": {"a": 13.186, "b": 5.84, "c": 7.247, "beta": 112.35}, "sites": [["Sr", "4i", -0.0025, 0, 0.2423], ["Sr", "4i", 0.3508, 0, 0.8909], ["Cr", "4i", 0.3226, 0, 0.3567], ["O", "4g", 0, 0.2481, 0], ["O", "4i", 0.2018, 0, 0.3695], ["O", "4i", 0.4139, 0, 0.5836], ["O", "8j", 0.1659, 0.2699, 0.7689]], "relaxed_in": "r²SCAN", "starting_structure": "a calculated one from the Open Quantum Materials Database"}, "values": {"filled_shells": {"Cr 3d": {"electrons_per_atom": 3.9, "centre_eV": -5.54, "lower_mark_eV": -5.9, "upper_mark_eV": -5.2}, "O 2p": {"electrons_per_atom": 4.9, "centre_eV": -3.32, "lower_mark_eV": -5.6, "upper_mark_eV": -0.8}}, "shares_within_0.3_eV_of_the_valence_band_top_percent": {"O 2p": 87, "Sr 4d": 9, "Cr 3d": 1, "the rest": 2}, "shares_within_0.3_eV_of_the_conduction_band_bottom_percent": {"Cr 3d": 54, "O 2p": 38, "Sr 4d": 3, "the rest": 5}, "shares_of_the_highest_filled_state_percent": {"O 2p": 89, "Sr 4d": 9, "Cr 3d": 1, "the rest": 1}, "shares_of_the_lowest_empty_state_percent": {"Cr 3d": 54, "O 2p": 34, "Sr 4d": 1, "the rest": 10}}, "ground_state": {"method": "r²SCAN", "program": "our DFT code", "energy_above_hull_meV_per_atom": 61, "magnetic_order": "none"}, "notes_on_the_results": {"notes": ["The remaining notes are on the crystal's structure and ground state.", "At its size, the gap in r²SCAN is typically 20 to 40% too narrow, by our tests, and can be under half the real one."]}, "run_times": {"this_property": ["Our DFT code, r²SCAN single point with density of states, 2 runs (16 atoms, 100 k-points, 1,089-point k-mesh for the density of states): 37 to 39 s each on 16 vCPUs (AMD EPYC).", "Of these, the runs added for the analysis of the shells (methods run: r²SCAN) used 10 vCPU-minutes.", "Of these, the runs added for the analysis of the band edges (methods run: r²SCAN) used 9.9 vCPU-minutes.", "A calculation may also rest on runs that weren't added for it."]}}